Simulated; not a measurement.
{"formula": "Mg14AlCrO16", "space_group": "Pmmm", "property": "refractive index and optical absorption", "method": {"name": "r²SCAN+U by independent particles, moved to HSE06's gap, without excitons, local fields, phonons or spin–orbit coupling", "program": "dft", "known_error": "We have no test on magnets, and in our tests on 54 other crystals with direct gaps over 1.2 eV, it missed the refractive index measured below the gap by 3% on average."}, "notes": ["HSE06 can hold up moments and open a false gap in a compound that is really a metal, as many with one d electron or a mixed valence are.", "The onsets share the error of HSE06's gap. In our tests on 44 magnetic insulators of 3d metals, HSE06 missed the measured gap, mostly an edge of absorption, by 0.7 eV on average, and was usually too wide.", "The remaining notes are on the crystal's structure and ground state.", "In our tests on oxides, the gap in r²SCAN with a U missed measured ones by 0.5 eV on average, and was about as often too wide as too narrow.", "r²SCAN+U can choose the wrong magnetic order, or give one to a crystal that really has none."], "caution": "Some of these results are doubtful; see the notes after them.", "structure": {"cell": {"a": 4.182, "b": 8.496, "c": 8.505}, "sites": [["Mg", "1a", 0, 0, 0], ["Mg", "1c", 0, 0, 0.5], ["Mg", "2o", 0.5, 0.2497, 0], ["Mg", "2p", 0.5, 0.2486, 0.5], ["Mg", "2s", 0.5, 0, 0.2514], ["Mg", "2t", 0.5, 0.5, 0.2519], ["Mg", "4u", 0, 0.2498, 0.2532], ["Al", "1e", 0, 0.5, 0], ["Cr", "1g", 0, 0.5, 0.5], ["O", "1b", 0.5, 0, 0], ["O", "1d", 0.5, 0, 0.5], ["O", "1f", 0.5, 0.5, 0], ["O", "1h", 0.5, 0.5, 0.5], ["O", "2m", 0, 0.2628, 0], ["O", "2n", 0, 0.2314, 0.5], ["O", "2q", 0, 0, 0.2424], ["O", "2r", 0, 0.5, 0.2134], ["O", "4v", 0.5, 0.2512, 0.2489]], "relaxed_in": "r²SCAN+U (U = 1 eV on Cr)", "starting_structure": "a calculated one from the Materials Project"}, "values": {"refractive_index_at_long_wavelengths": 1.93, "electronic_permittivity": 3.74, "refractive_index_at_589_nm": 1.72, "refractive_index_at_589_nm_by_polarisation": {"along a": 1.75, "along b": 1.68, "along c": 1.75}, "birefringence_at_long_wavelengths": 0.155, "birefringence_at_589_nm": 0.068, "abbe_number": null, "onset_of_direct_absorption_at_1_per_μm_eV": 1.0, "onset_above_band_gap_eV": 0.2, "onset_of_direct_absorption_at_10_per_μm_eV": 5.4, "direct_absorption_at_589_nm_per_μm": 2.1, "efficiency_of_an_ideal_solar_cell_0.5_μm_thick_by_direct_absorption_percent": 21.3}, "ground_state": {"method": "r²SCAN+U", "program": "dft", "energy_above_hull_meV_per_atom": 114, "magnetic_order": "antiferromagnetic"}, "notes_on_the_results": {"notes": ["Every transition is moved up by 0.54 eV, which makes the least direct gap 1.00 eV, as in HSE06. The band gap in HSE06 is 0.80 eV, and without phonons nothing is absorbed between the two. The calculated cell, of 64 atoms, is nearly 32 copies of a smaller one, whose bands it folds together, so the least direct gap here may be an indirect gap of that smaller cell.", "The transition across r²SCAN+U's least direct gap is weak: its Kane energy 2|p|²/m is 0.09 eV, as a mean over polarisations (0.00 along a, 0.27 along b and 0.00 along c). No transition at that point up to 3.0 eV higher has a mean Kane energy of 1 eV.", "The polarisations' onsets lie close together: their spread, from where one reaches 1 per μm to where all do, is 0.01 eV.", "Up to 8 eV, the mean ε₂, smoothed by 0.1 eV, has peaks of 2.0 at 1.1 eV and 0.56 at 5.4 eV.", "Light of 589 nm lies above the direct gap, so the index there is the real part of a complex one, which we haven't tested and which can change fast with the wavelength. The mean index rises by 0.0411 from 656 to 486 nm, for an Abbe number of 17.6, which doesn't count, since the crystal absorbs at or near those wavelengths.", "Sunlight (AM1.5G) offers 54.7 mA/cm² above the band gap of 0.80 eV, of which a film 500 nm thick on a mirror, with no reflection at its front, absorbs 45.4 by direct transitions. With only the radiative loss of a perfect absorber with that gap, a film's efficiency would be 21.3%. That is as uncertain as the absorption near the edge.", "The shift exceeds the gap that it corrects, so the strength of the absorption near the edge is uncertain. Where that absorption is strong, the index is uncertain too, even at long wavelengths. In a magnet one shift for all transitions is crude, and those within an ion's own shell, which colour many such crystals, are missing.", "The remaining notes are on the crystal's structure and ground state.", "The lowest calculated mixture of competing phases rests on the fitted energy of Cr, with which that metal's compounds are usually off by 0.1 eV for each of its atoms, and seldom by over 0.3. Alloys and other metal-rich compounds of Cr are left out in r²SCAN+U, and one of them might lower the mixture."]}, "run_times": {"this_property": ["HSE06 single point with band energies, 3 runs (64 atoms, 12 k-points, spin-polarised): from 68 s (bands at 4 k-points) to 84 s (bands at 5 k-points) on 32 vCPUs (AMD EPYC), summing to 3.9 min.", "PBEsol+U single point, 2 runs (64 atoms, 9 k-points, spin-polarised): 22 to 26 s each on 4 vCPUs (AMD EPYC).", "PBEsol+U search for the lowest filling of the orbitals (64 atoms, 9 k-points, spin-polarised, light settings): 62 s on 4 vCPUs (AMD EPYC).", "r²SCAN+U single point with independent-particle optics (64 atoms, 96 k-points, 48-point k-mesh for the optics, 413 bands, k·p interpolation between the k-points, spin-polarised): 3.3 min on 16 vCPUs (AMD EPYC).", "r²SCAN+U single point with independent-particle optics (64 atoms, 96 k-points, 1 k-point for the optics, 81 empty bands, spin-polarised): 84 s on 16 vCPUs (AMD EPYC).", "Together these used 3.4 vCPU-hours."]}}